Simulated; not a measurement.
{"formula": "NiRhCuSb", "space_group": "F-43m", "property": "orbital make-up of the electronic states", "method": {"name": "r²SCAN, with Löwdin's projections of the states", "program": "our DFT code", "known_error": "In our tests on 61 crystals, our DFT code and VASP agreed within 0.05 eV on a centre and 1 point on a share nine times in ten, but another choice of orbitals often changes a share by 10 to 60% of itself, and typically moves a centre by 0.1 eV, or by 0.3 for an early metal's d and 0.7 for a metal's p."}, "notes": ["Our DFT code projects the states on free atoms' orbitals, made orthogonal by Löwdin's method, and our own script averages over energy, so counts and shares are approximate.", "A shell's centre is the mean energy of the middle 80% of its filled states, over all its element's atoms, and its marks are the means around their 10% and 90% points. Its count includes its share of the bonds, so a formally empty shell has one too.", "Energies are from the Fermi level, and states are counted down to −12 eV, or −17 for Sb 5s and Sb 5p. A shell may have gaps between its marks, so its centre is a mean and needn't be a level. Weight in a distant band can pull a mark far out, and the centre too.", "Densities of states are of both spins, and are converged to about 5%, except beside narrow peaks and in dips. Those at the Fermi level are averaged over about 0.1 eV, so beside a steep edge they take in its tail.", "The rest of the states lies in shells that aren't named, such as most elements' outer s, or in no orbital, as between the atoms. Most metals' empty p shells aren't projected on, so their neighbours' counts and shares take in part of that weight.", "These states are calculated without spin–orbit coupling, which would split Sb 5p."], "structure": {"cell": {"a": 6.066}, "sites": [["Ni", "4a", 0, 0, 0], ["Rh", "4b", 0.5, 0.5, 0.5], ["Cu", "4c", 0.25, 0.25, 0.25], ["Sb", "4d", 0.75, 0.75, 0.75]], "relaxed_in": "r²SCAN", "starting_structure": "a calculated one from the Alexandria database"}, "values": {"filled_shells": {"Ni 3d": {"electrons_per_atom": 9.0, "centre_eV": -1.86, "lower_mark_eV": -3.7, "upper_mark_eV": -0.8}, "Rh 4d": {"electrons_per_atom": 8.6, "centre_eV": -2.95, "lower_mark_eV": -5.6, "upper_mark_eV": -0.9}, "Cu 3d": {"electrons_per_atom": 9.8, "centre_eV": -2.97, "lower_mark_eV": -4.3, "upper_mark_eV": -1.6}, "Sb 5s": {"electrons_per_atom": 1.5, "centre_eV": -11.18, "lower_mark_eV": -12.1, "upper_mark_eV": -6.6}, "Sb 5p": {"electrons_per_atom": 3.5, "centre_eV": -5.2, "lower_mark_eV": -7.2, "upper_mark_eV": -1.7}}, "states_at_the_fermi_level_per_eV_per_atom": 0.6, "mean_states_per_eV_per_atom_in_ranges_from_the_fermi_level": {"−1.5 to 0 eV": 1.11, "−0.3 to 0 eV": 0.76, "0 to 0.3 eV": 0.52, "0 to 1.5 eV": 0.39}, "shares_at_the_fermi_level_percent": {"Rh 4d": 34, "Ni 3d": 31, "Sb 5p": 18, "Cu 3d": 5, "Sb 5s": 2, "the rest": 11}, "states_at_the_fermi_level_per_eV_per_atom_of_its_element": {"Ni 3d": 0.73, "Rh 4d": 0.8, "Cu 3d": 0.12, "Sb 5s": 0.053, "Sb 5p": 0.42}}, "ground_state": {"method": "r²SCAN", "program": "our DFT code", "energy_above_hull_meV_per_atom": 126, "magnetic_order": "none"}, "notes_on_the_results": {"notes": ["Within 1.5 eV of the Fermi level the density of states, per eV and atom and averaged over about 0.1 eV, is highest (2.47) at −1.20 eV. It stays above half of that from −2.53 to −1.02 eV, which reaches beyond those 1.5 eV. Within 1.5 eV of the Fermi level it is lowest (0.25) at the upper end of that range."]}, "run_times": {"this_property": ["Our DFT code, r²SCAN single point with density of states (4 atoms, 10×10×10 k-mesh, 19×19×19 k-mesh for the density of states): 13 s on 4 vCPUs (AMD EPYC)."]}}